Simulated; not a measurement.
{"formula": "PdCu6Au", "space_group": "P4/mmm", "property": "electric field gradients and quadrupole couplings", "method": {"name": "r²SCAN", "program": "dft", "known_error": "These runs use's own PAW data, which differ from the ground state's."}, "notes": ["The gradients are for atoms at rest. Vzz is the tensor's principal value of largest size. A coupling is the size of eQVzz/h, for the isotope's tabulated quadrupole moment Q (Stone, IAEA, INDC(NDS)-0833, 2021). A site's number counts its element's sites in the structure's order.", "Spin–orbit coupling is left out, which can move the gradients at and beside Au. In our tests it moved some heavy elements' by next to nothing, and Bi's in Bi₂Se₃ by over half."], "caution": "Some of these results are doubtful; see the notes after them.", "values": {"sites": {"Pd": {"Vzz_1e21_V_per_m2": null}, "Cu1": {"Vzz_1e21_V_per_m2": 2.77, "asymmetry": 0.0, "isotope": "63Cu", "quadrupole_coupling_size_MHz": 14.8, "highest_NQR_line_MHz": 7.38}, "Cu2": {"Vzz_1e21_V_per_m2": 1.57, "asymmetry": 0.0, "isotope": "63Cu", "quadrupole_coupling_size_MHz": 8.34, "highest_NQR_line_MHz": 4.17}, "Cu3": {"Vzz_1e21_V_per_m2": 2.17, "asymmetry": 0.02, "isotope": "63Cu", "quadrupole_coupling_size_MHz": 11.5, "highest_NQR_line_MHz": 5.77}, "Au": {"Vzz_1e21_V_per_m2": -1.67, "asymmetry": 0.0, "Vzz_axis": "along c", "isotope": "197Au", "quadrupole_coupling_size_MHz": 22.1, "highest_NQR_line_MHz": 11.1}}}, "structure": {"cell": {"a": 3.706, "c": 7.388}, "sites": [["Pd", "1a", 0, 0, 0], ["Cu", "1c", 0.5, 0.5, 0], ["Cu", "1d", 0.5, 0.5, 0.5], ["Cu", "4i", 0, 0.5, 0.2451], ["Au", "1b", 0, 0, 0.5]], "relaxed_in": "r²SCAN", "starting_structure": "a calculated one from the Alexandria database"}, "ground_state": {"method": "r²SCAN", "program": "dft", "energy_above_hull_meV_per_atom": 0, "magnetic_order": "none"}, "notes_on_the_results": {"notes": ["In 10²¹ V/m², Vzz comes out as +0.04 (asymmetry 0.00) at Pd. That isn't given as a value, since it changes much with the k-points.", "At Au, a coarser mesh of k-points changes the gradient by 7%.", "By Löwdin's projections in the DFT code, Au's d orbitals hold 9.73 electrons, and dxy + dx²−y² − (dxz + dyz)/2 − dz² is 0.00, with z along the axis of Vzz. These counts move charge from anions to cations, so they compare only between sites with like neighbours, and to about 0.03 electron. A positive imbalance makes Vzz more positive, but uneven p orbitals, which aren't counted, often outweigh it.", "The gradient at Au is less sure than the known error says. Those of linear gold(I) were 11 to 38% too small, and those of square-planar gold(III) up to 1.9 mm/s off, most of all where the measured one is near zero.", "At Cu1, Cu2 and Cu3, a coarser mesh of k-points may change the gradient by up to a quarter, or by 0.04 × 10²¹ V/m² where it is small."]}, "run_times": {"this_property": ["r²SCAN single point with electric field gradients (8 atoms, 3,872 k-points): 2.3 min on 4 vCPUs (Intel Xeon).", "r²SCAN single point with electric field gradients on a coarser k-mesh as a check (8 atoms, 1,728 k-points): 29 s on 4 vCPUs (Intel Xeon).", "r²SCAN single point (8 atoms, 968 k-points): 34 s on 4 vCPUs (AMD EPYC).", "Together these used 13 vCPU-minutes."]}}